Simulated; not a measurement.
{"formula": "Rh3PtIn4", "space_group": "I4/mmm", "property": "plasma frequency and Fermi velocity", "method": {"name": "r²SCAN", "program": "The DFT code and BoltzTraP2 26.3.1", "known_error": "In our tests on 28 metals, its plasma frequencies missed the measured ones by 13% in the median and were mostly too high, most of all in the magnets Fe and FeSn, at 1.7 and 2.6 times the measured."}, "notes": ["BoltzTraP2 interpolated the bands from 338 irreducible k-points. The sums over the Fermi surface are at 300 K, without spin–orbit coupling. The plasma frequency is Drude's, unscreened. All electrons are taken to have one mean free path λ, which isn't calculated. Correlations that make electrons heavier are left out."], "caution": "The crystal's structure or ground state is in some doubt; see the notes after the results.", "values": {"plasma_frequency_eV": 5.21, "rms_fermi_velocity_1e5_m_per_s": 6.21, "resistivity_times_mean_free_path_1e-16_ohm_m2": 12.1, "lowest_plasma_frequency_eV": 4.01, "highest_plasma_frequency_eV": 5.72, "resistivity_times_mean_free_path_along_best_axis_1e-16_ohm_m2": 9.59, "resistivity_times_mean_free_path_along_worst_axis_1e-16_ohm_m2": 25.0}, "structure": {"cell": {"a": 4.647, "c": 12.42}, "sites": [["Rh", "2a", 0, 0, 0], ["Rh", "4e", 0, 0, 0.2488], ["Pt", "2b", 0, 0, 0.5], ["In", "8g", 0, 0.5, 0.1263]], "relaxed_in": "r²SCAN", "starting_structure": "a calculated one from the Alexandria database"}, "ground_state": {"method": "r²SCAN", "program": "dft", "energy_above_hull_meV_per_atom": 49, "magnetic_order": "none"}, "notes_on_the_results": {"notes": ["The plasma frequency is 5.72 eV in the ab plane and 4.01 along c, with a root mean square of 5.21. On their own k-mesh, these sums have 0.45 states per eV and atom at the Fermi level.", "The resistivity times λ is 9.59 × 10⁻¹⁶ Ω m² in the ab plane and 25.0 along c, with a harmonic mean of 12.1.", "The remaining notes are on the crystal's structure and ground state.", "Started from a learned potential's guess instead, DFT relaxes the crystal into another form, with space group I4/mmm and 16.76 Å³ per atom, which is 14 meV per atom lower, and which the energy above the hull doesn't count."]}, "run_times": {"this_property": ["r²SCAN single point with band energies, 2 runs (8 atoms, 400 k-points): 15 s (bands at 65 k-points) and 19 s (bands at 153 k-points) on 4 vCPUs (AMD EPYC).", "r²SCAN single point with band energies, 3 runs (8 atoms, 400 k-points): from 10 s (bands at 338 k-points) to 27 s (bands at 320 k-points) on 16 vCPUs (AMD EPYC), summing to 52 s.", "BoltzTraP2, band interpolation and Boltzmann transport, 3 runs (8 atoms, 6 bands): from 10 s (65 irreducible k-points) to 12 s (338 irreducible k-points) on 4 vCPUs (AMD EPYC), summing to 33 s.", "Together these used 18 vCPU-minutes."]}}